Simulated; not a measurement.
{"material": "amorphous Zr₀.₉Er₀.₁O₁.₉₅ on 4H-SiC", "family": "amorphous insulators on GaN and silicon carbide", "design": {"channel": "4H-SiC", "host": "Zr", "guest": "Er", "share": 0.1, "nitrogen": 0}, "what": "one periodic stack of amorphous Zr₀.₉Er₀.₁O₁.₉₅ and 4H-SiC(0001), with two interfaces", "formula": "Er4Zr31C120H24O80Si120", "method": "Quenched from the melt with the learned potential PET-MAD, and partly relaxed in r²SCAN (our DFT code) with the channel's inner planes held. The barriers use this stack's line-up, HSE06 edges for the channel, and dielectric-dependent PBE0 edges for the vibrating glass. The channel is two mirrored halves, whose backs are capped with hydrogen and face each other across a gap.", "check_against_measurements": {"summary": "Barriers for holes were compared with 18 photoemission values from three groups, mostly of simple oxides on GaN. A change of insulator within one group's values was 0.63 eV off, against 1.03 eV for predicting no change, but among the metal oxides alone it was hardly better than predicting no change. Barriers for electrons failed the same check (1.6 eV off, no better than no change), and oxynitrides, the interface's own dipole and the other properties are unchecked.", "properties": {"barrier for holes": {"bar": "missed, with an error in a change of 0.63 eV, where 0.5 was allowed and predicting no change gives 1.03", "least_change_taken_as_resolved": "0.65 eV"}}, "failed": {"barrier for electrons": "an error in a change of 1.63 eV, against a bar of 0.50 and 1.60 for predicting no change"}}, "known_limit": "Against 12 measured cases on GaN and SiC, ten of this method's conduction edges were within about 0.8 eV, as often high as low. MgO's was about 3 eV too low, and that of an oxide of Al and Ti 1.5 eV too high. So a change in the barrier for electrons between insulators was no better than predicting none. Where our DFT code holds a lanthanide's 4f shell in the core, it uses pslibrary's PAW files with an added f projector. That projector was set by agreement with VASP, so a repeat in VASP isn't wholly independent.", "caveats": ["The learned potential treated Er as Y. DFT has Er with its 4f shell in the core, so the edges leave out any 4f levels.", "By our own rule, a cell is partly crystallised if its cations' strongest Bragg peak is over half a perfect crystal's. Glassy ones have 0.15 to 0.4 of it, and some lie between.", "The hybrid's gaps of these glasses can miss those of real films by about 2 eV either way. Silica's is 9.9 eV against a measured 8.9 (Afanas'ev and Stesmans, 2000), and MgO's barriers on GaN are 2.3 eV for holes and 0.1 for electrons, against a measured 1.2 and 2.8 (Supardan and colleagues, 2019)."], "quench_ps": 13.8, "partly_crystallised": false, "strongest_bragg_peak_of_the_cations": 0.215, "barriers_ev": {"electrons": 0.442, "holes": 1.966}, "r2scan_gap_at_one_k_point_ev": 2.522, "largest_force_left_ev_angstrom": 0.407, "structure_from_learned_potential": {"lattice_angstrom": [[9.228, 5.328, 0.0], [-9.228, 5.328, 0.0], [0.0, 0.0, 45.881]], "sites_fractional": [["Si", 0.9971, 0.5031, 0.5963], ["Si", 0.1668, 0.8362, 0.5972], ["Si", 0.9969, 0.0013, 0.5987], ["Si", 0.1643, 0.3382, 0.5984], ["Si", 0.3315, 0.6688, 0.598], ["Si", 0.3333, 0.1674, 0.5981], ["Si", 0.5006, 0.501, 0.5965], ["Si", 0.6621, 0.835, 0.5976], ["Si", 0.5002, 0.0042, 0.5964], ["Si", 0.6651, 0.3381, 0.5972], ["Si", 0.8355, 0.6721, 0.5975], ["Si", 0.8314, 0.1705, 0.5978], ["C", 0.1651, 0.6686, 0.5837], ["C", 0.3326, 0.0016, 0.5835], ["C", 0.1652, 0.1692, 0.5856], ["C", 0.3327, 0.5018, 0.584], ["C", 0.4982, 0.8358, 0.5837], ["C", 0.4975, 0.3334, 0.5832], ["C", 0.6676, 0.6705, 0.584], ["C", 0.8309, 0.0025, 0.5845], ["C", 0.6668, 0.1708, 0.5837], ["C", 0.832, 0.5043, 0.5834], ["C", 0.0009, 0.8375, 0.5837], ["C", 0.9975, 0.3356, 0.5837], ["Si", 0.1665, 0.667, 0.5425], ["Si", 0.3331, 0.0002, 0.5424], ["Si", 0.1664, 0.1672, 0.5433], ["Si", 0.3329, 0.5, 0.5428], ["Si", 0.4997, 0.8336, 0.5425], ["Si", 0.4992, 0.3329, 0.5424], ["Si", 0.6671, 0.6675, 0.5426], ["Si", 0.8329, 0.0004, 0.5429], ["Si", 0.6669, 0.1674, 0.5425], ["Si", 0.833, 0.5009, 0.5423], ["Si", 0.0001, 0.8341, 0.5426], ["Si", 0.9995, 0.3335, 0.5425], ["C", 0.1667, 0.5, 0.5288], ["C", 0.3333, 0.8333, 0.5288], ["C", 0.1667, 1.0, 0.5288], ["C", 0.3333, 0.3333, 0.5288], ["C", 0.5, 0.6667, 0.5288], ["C", 0.5, 0.1667, 0.5288], ["C", 0.6667, 0.5, 0.5288], ["C", 0.8333, 0.8333, 0.5288], ["C", 0.6667, 1.0, 0.5288], ["C", 0.8333, 0.3333, 0.5288], ["C", 0.0, 0.6667, 0.5288], ["C", 0.0, 0.1667, 0.5288], ["Si", 0.1667, 0.5, 0.4875], ["Si", 0.3333, 0.8333, 0.4875], ["Si", 0.1667, 1.0, 0.4875], ["Si", 0.3333, 0.3333, 0.4875], ["Si", 0.5, 0.6667, 0.4875], ["Si", 0.5, 0.1667, 0.4875], ["Si", 0.6667, 0.5, 0.4875], ["Si", 0.8333, 0.8333, 0.4875], ["Si", 0.6667, 1.0, 0.4875], ["Si", 0.8333, 0.3333, 0.4875], ["Si", 0.0, 0.6667, 0.4875], ["Si", 0.0, 0.1667, 0.4875], ["C", 0.1667, 0.6667, 0.4738], ["C", 0.3333, 0.0, 0.4738], ["C", 0.1667, 0.1667, 0.4738], ["C", 0.3333, 0.5, 0.4738], ["C", 0.5, 0.8333, 0.4738], ["C", 0.5, 0.3333, 0.4738], ["C", 0.6667, 0.6667, 0.4738], ["C", 0.8333, 0.0, 0.4738], ["C", 0.6667, 0.1667, 0.4738], ["C", 0.8333, 0.5, 0.4738], ["C", 0.0, 0.8333, 0.4738], ["C", 0.0, 0.3333, 0.4738], ["Si", 0.1667, 0.6667, 0.4326], ["Si", 0.3333, 0.0, 0.4326], ["Si", 0.1667, 0.1667, 0.4326], ["Si", 0.3333, 0.5, 0.4326], ["Si", 0.5, 0.8333, 0.4326], ["Si", 0.5, 0.3333, 0.4326], ["Si", 0.6667, 0.6667, 0.4326], ["Si", 0.8333, 0.0, 0.4326], ["Si", 0.6667, 0.1667, 0.4326], ["Si", 0.8333, 0.5, 0.4326], ["Si", 0.0, 0.8333, 0.4326], ["Si", 0.0, 0.3333, 0.4326], ["C", 1.0, 0.5, 0.4191], ["C", 0.1667, 0.8333, 0.4191], ["C", 0.0, 0.0, 0.4191], ["C", 0.1667, 0.3333, 0.4191], ["C", 0.3333, 0.6667, 0.4191], ["C", 0.3333, 0.1667, 0.4191], ["C", 0.5, 0.5, 0.4191], ["C", 0.6667, 0.8333, 0.4191], ["C", 0.5, 1.0, 0.4191], ["C", 0.6667, 0.3333, 0.4191], ["C", 0.8333, 0.6667, 0.4191], ["C", 0.8333, 0.1667, 0.4191], ["Si", 1.0, 0.5, 0.3778], ["Si", 0.1667, 0.8333, 0.3778], ["Si", 0.0, 0.0, 0.3778], ["Si", 0.1667, 0.3333, 0.3778], ["Si", 0.3333, 0.6667, 0.3778], ["Si", 0.3333, 0.1667, 0.3778], ["Si", 0.5, 0.5, 0.3778], ["Si", 0.6667, 0.8333, 0.3778], ["Si", 0.5, 1.0, 0.3778], ["Si", 0.6667, 0.3333, 0.3778], ["Si", 0.8333, 0.6667, 0.3778], ["Si", 0.8333, 0.1667, 0.3778], ["C", 0.1667, 0.6667, 0.364], ["C", 0.3333, 0.0, 0.364], ["C", 0.1667, 0.1667, 0.364], ["C", 0.3333, 0.5, 0.364], ["C", 0.5, 0.8333, 0.364], ["C", 0.5, 0.3333, 0.364], ["C", 0.6667, 0.6667, 0.364], ["C", 0.8333, 0.0, 0.364], ["C", 0.6667, 0.1667, 0.364], ["C", 0.8333, 0.5, 0.364], ["C", 0.0, 0.8333, 0.364], ["C", 0.0, 0.3333, 0.364], ["H", 0.1667, 0.6667, 0.3407], ["H", 0.3333, 0.0, 0.3407], ["H", 0.1667, 0.1667, 0.3407], ["H", 0.3333, 0.5, 0.3407], ["H", 0.5, 0.8333, 0.3407], ["H", 0.5, 0.3333, 0.3407], ["H", 0.6667, 0.6667, 0.3407], ["H", 0.8333, 0.0, 0.3407], ["H", 0.6667, 0.1667, 0.3407], ["H", 0.8333, 0.5, 0.3407], ["H", 0.0, 0.8333, 0.3407], ["H", 0.0, 0.3333, 0.3407], ["Si", 0.0011, 0.5012, 0.9987], ["Si", 0.1663, 0.8348, 0.999], ["Si", 0.0022, 0.0049, 0.9983], ["Si", 0.1692, 0.3356, 0.9986], ["Si", 0.3373, 0.6695, 0.9998], ["Si", 0.3354, 0.1658, 0.9986], ["Si", 0.5012, 0.4999, 0.0006], ["Si", 0.6716, 0.8355, 0.0011], ["Si", 0.5052, 0.9996, 0.9995], ["Si", 0.6675, 0.3337, 0.0012], ["Si", 0.8328, 0.6657, 0.0002], ["Si", 0.8382, 0.1688, 0.0012], ["C", 0.1675, 0.6684, 0.0124], ["C", 0.3354, 0.9988, 0.0123], ["C", 0.1698, 0.1687, 0.0127], ["C", 0.3342, 0.501, 0.0131], ["C", 0.5031, 0.8345, 0.0142], ["C", 0.4997, 0.3317, 0.0138], ["C", 0.6684, 0.6667, 0.0141], ["C", 0.8377, 0.0026, 0.0141], ["C", 0.6691, 0.1672, 0.0138], ["C", 0.8353, 0.5006, 0.0138], ["C", 0.0005, 0.8357, 0.0124], ["C", 0.0038, 0.3372, 0.0133], ["Si", 0.1666, 0.6671, 0.0543], ["Si", 0.3335, 0.9995, 0.0543], ["Si", 0.1673, 0.1671, 0.0542], ["Si", 0.3332, 0.4999, 0.0545], ["Si", 0.5003, 0.8336, 0.055], ["Si", 0.4994, 0.3327, 0.0549], ["Si", 0.667, 0.6665, 0.0551], ["Si", 0.8345, 0.0005, 0.055], ["Si", 0.6669, 0.1665, 0.055], ["Si", 0.8339, 0.5001, 0.0549], ["Si", 0.0001, 0.8341, 0.0544], ["Si", 0.001, 0.3344, 0.0547], ["C", 0.1667, 0.5, 0.0685], ["C", 0.3333, 0.8333, 0.0685], ["C", 0.1667, 1.0, 0.0685], ["C", 0.3333, 0.3333, 0.0685], ["C", 0.5, 0.6667, 0.0685], ["C", 0.5, 0.1667, 0.0685], ["C", 0.6667, 0.5, 0.0685], ["C", 0.8333, 0.8333, 0.0685], ["C", 0.6667, 1.0, 0.0685], ["C", 0.8333, 0.3333, 0.0685], ["C", 0.0, 0.6667, 0.0685], ["C", 0.0, 0.1667, 0.0685], ["Si", 0.1667, 0.5, 0.1098], ["Si", 0.3333, 0.8333, 0.1098], ["Si", 0.1667, 1.0, 0.1098], ["Si", 0.3333, 0.3333, 0.1098], ["Si", 0.5, 0.6667, 0.1098], ["Si", 0.5, 0.1667, 0.1098], ["Si", 0.6667, 0.5, 0.1098], ["Si", 0.8333, 0.8333, 0.1098], ["Si", 0.6667, 1.0, 0.1098], ["Si", 0.8333, 0.3333, 0.1098], ["Si", 0.0, 0.6667, 0.1098], ["Si", 0.0, 0.1667, 0.1098], ["C", 0.1667, 0.6667, 0.1235], ["C", 0.3333, 0.0, 0.1235], ["C", 0.1667, 0.1667, 0.1235], ["C", 0.3333, 0.5, 0.1235], ["C", 0.5, 0.8333, 0.1235], ["C", 0.5, 0.3333, 0.1235], ["C", 0.6667, 0.6667, 0.1235], ["C", 0.8333, 0.0, 0.1235], ["C", 0.6667, 0.1667, 0.1235], ["C", 0.8333, 0.5, 0.1235], ["C", 0.0, 0.8333, 0.1235], ["C", 0.0, 0.3333, 0.1235], ["Si", 0.1667, 0.6667, 0.1646], ["Si", 0.3333, 0.0, 0.1646], ["Si", 0.1667, 0.1667, 0.1646], ["Si", 0.3333, 0.5, 0.1646], ["Si", 0.5, 0.8333, 0.1646], ["Si", 0.5, 0.3333, 0.1646], ["Si", 0.6667, 0.6667, 0.1646], ["Si", 0.8333, 0.0, 0.1646], ["Si", 0.6667, 0.1667, 0.1646], ["Si", 0.8333, 0.5, 0.1646], ["Si", 0.0, 0.8333, 0.1646], ["Si", 0.0, 0.3333, 0.1646], ["C", 1.0, 0.5, 0.1782], ["C", 0.1667, 0.8333, 0.1782], ["C", 0.0, 0.0, 0.1782], ["C", 0.1667, 0.3333, 0.1782], ["C", 0.3333, 0.6667, 0.1782], ["C", 0.3333, 0.1667, 0.1782], ["C", 0.5, 0.5, 0.1782], ["C", 0.6667, 0.8333, 0.1782], ["C", 0.5, 1.0, 0.1782], ["C", 0.6667, 0.3333, 0.1782], ["C", 0.8333, 0.6667, 0.1782], ["C", 0.8333, 0.1667, 0.1782], ["Si", 1.0, 0.5, 0.2195], ["Si", 0.1667, 0.8333, 0.2195], ["Si", 0.0, 0.0, 0.2195], ["Si", 0.1667, 0.3333, 0.2195], ["Si", 0.3333, 0.6667, 0.2195], ["Si", 0.3333, 0.1667, 0.2195], ["Si", 0.5, 0.5, 0.2195], ["Si", 0.6667, 0.8333, 0.2195], ["Si", 0.5, 1.0, 0.2195], ["Si", 0.6667, 0.3333, 0.2195], ["Si", 0.8333, 0.6667, 0.2195], ["Si", 0.8333, 0.1667, 0.2195], ["C", 0.1667, 0.6667, 0.2333], ["C", 0.3333, 0.0, 0.2333], ["C", 0.1667, 0.1667, 0.2333], ["C", 0.3333, 0.5, 0.2333], ["C", 0.5, 0.8333, 0.2333], ["C", 0.5, 0.3333, 0.2333], ["C", 0.6667, 0.6667, 0.2333], ["C", 0.8333, 0.0, 0.2333], ["C", 0.6667, 0.1667, 0.2333], ["C", 0.8333, 0.5, 0.2333], ["C", 0.0, 0.8333, 0.2333], ["C", 0.0, 0.3333, 0.2333], ["H", 0.1667, 0.6667, 0.2566], ["H", 0.3333, 0.0, 0.2566], ["H", 0.1667, 0.1667, 0.2566], ["H", 0.3333, 0.5, 0.2566], ["H", 0.5, 0.8333, 0.2566], ["H", 0.5, 0.3333, 0.2566], ["H", 0.6667, 0.6667, 0.2566], ["H", 0.8333, 0.0, 0.2566], ["H", 0.6667, 0.1667, 0.2566], ["H", 0.8333, 0.5, 0.2566], ["H", 0.0, 0.8333, 0.2566], ["H", 0.0, 0.3333, 0.2566], ["O", 0.3834, 0.0522, 0.9004], ["O", 0.8858, 0.7141, 0.8494], ["O", 0.0722, 0.2595, 0.6921], ["O", 0.6052, 0.9842, 0.9126], ["O", 0.4732, 0.3885, 0.904], ["Zr", 0.4615, 0.0369, 0.7716], ["O", 0.5052, 0.0147, 0.6325], ["O", 0.9894, 0.506, 0.6325], ["O", 0.1578, 0.2652, 0.8148], ["O", 0.8765, 0.1981, 0.8449], ["O", 0.2588, 0.3157, 0.7517], ["O", 0.6548, 0.833, 0.634], ["Zr", 0.0893, 0.3679, 0.8493], ["Zr", 0.1002, 0.904, 0.7227], ["O", 0.6066, 0.1316, 0.8621], ["Er", 0.4386, 0.6106, 0.6648], ["Zr", 0.6246, 0.4689, 0.9348], ["O", 0.5125, 0.5025, 0.6319], ["O", 0.3657, 0.245, 0.8496], ["O", 0.6683, 0.7277, 0.7452], ["Zr", 0.7648, 0.6181, 0.7199], ["O", 0.5236, 0.0017, 0.9635], ["O", 0.1165, 0.6857, 0.8082], ["Zr", 0.2286, 0.0144, 0.9298], ["O", 0.5943, 0.6731, 0.9149], ["Zr", 0.0115, 0.3599, 0.6628], ["Zr", 0.0635, 0.699, 0.8553], ["O", 0.5861, 0.8758, 0.8589], ["O", 0.5515, 0.1889, 0.6797], ["Zr", 0.5174, 0.7922, 0.9379], ["O", 0.6755, 0.0895, 0.7351], ["O", 0.7972, 0.4594, 0.7403], ["O", 0.6766, 0.8379, 0.9659], ["O", 0.6637, 0.395, 0.8472], ["O", 0.508, 0.4953, 0.9654], ["Zr", 0.3401, 0.2543, 0.8089], ["O", 0.6641, 0.3104, 0.9126], ["O", 0.3758, 0.3846, 0.6785], ["O", 0.4748, 0.1735, 0.7427], ["O", 0.8278, 0.1789, 0.6345], ["O", 0.976, 0.9858, 0.6342], ["O", 0.1691, 0.8381, 0.6335], ["Zr", 0.0685, 0.2947, 0.7768], ["Er", 0.4307, 0.5434, 0.7547], ["O", 0.8509, 0.6862, 0.6337], ["O", 0.4936, 0.8433, 0.784], ["Er", 0.397, 0.5361, 0.8842], ["O", 0.1698, 0.8217, 0.6873], ["O", 0.7746, 0.9828, 0.6863], ["O", 0.2866, 0.8241, 0.847], ["O", 0.6636, 0.3505, 0.6322], ["O", 0.1497, 0.8341, 0.9618], ["O", 0.0414, 0.0546, 0.7257], ["Zr", 0.998, 0.6599, 0.6629], ["O", 0.5975, 0.6089, 0.8571], ["Zr", 0.0302, 0.1855, 0.9339], ["Zr", 0.705, 0.8828, 0.7751], ["Zr", 0.3348, 0.0071, 0.6621], ["O", 0.3782, 0.619, 0.7134], ["Zr", 0.6924, 0.5771, 0.8207], ["O", 0.0076, 0.0206, 0.9625], ["O", 0.7327, 0.7766, 0.8047], ["O", 0.3706, 0.7214, 0.9022], ["O", 0.8063, 0.5129, 0.6825], ["O", 0.1095, 0.5605, 0.6842], ["O", 0.2894, 0.5546, 0.8404], ["O", 0.6663, 0.3313, 0.9652], ["O", 0.9999, 0.513, 0.9624], ["Zr", 0.7666, 0.3027, 0.8256], ["Zr", 0.6587, 0.2728, 0.721], ["O", 0.6326, 0.1672, 0.7967], ["Zr", 0.6933, 0.1734, 0.9378], ["Zr", 0.2913, 0.7444, 0.7086], ["Zr", 0.5864, 0.4177, 0.6656], ["O", 0.8889, 0.0801, 0.7682], ["O", 0.4471, 0.8945, 0.6832], ["Zr", 0.762, 0.7311, 0.8842], ["O", 0.1585, 0.3308, 0.9628], ["O", 0.6553, 0.6492, 0.6795], ["Zr", 0.9902, 0.6602, 0.9372], ["O", 0.993, 0.4933, 0.8576], ["O", 0.8473, 0.1743, 0.9654], ["O", 0.2712, 0.8551, 0.7419], ["O", 0.3334, 0.1499, 0.9628], ["O", 0.9586, 0.7346, 0.7462], ["O", 0.8087, 0.4964, 0.8019], ["O", 0.8192, 0.2493, 0.6894], ["Zr", 0.7608, 0.0528, 0.8757], ["O", 0.8137, 0.605, 0.9102], ["O", 0.1413, 0.1122, 0.9119], ["Zr", 0.2432, 0.2506, 0.7084], ["Zr", 0.8858, 0.1397, 0.7219], ["O", 0.3331, 0.6693, 0.6329], ["Zr", 0.6593, 0.0709, 0.6663], ["Zr", 0.4346, 0.9041, 0.8784], ["O", 0.2458, 0.5475, 0.7773], ["Zr", 0.8175, 0.8484, 0.6614], ["O", 0.2658, 0.0836, 0.696], ["O", 0.8673, 0.1979, 0.911], ["O", 0.9721, 0.3736, 0.802], ["O", 0.3385, 0.1537, 0.6338], ["O", 0.8562, 0.9412, 0.8879], ["O", 0.9299, 0.795, 0.6919], ["Er", 0.9797, 0.5489, 0.7709], ["O", 0.1621, 0.3602, 0.8869], ["O", 0.5736, 0.4244, 0.7145], ["O", 0.1468, 0.3489, 0.6337], ["O", 0.8315, 0.6535, 0.9641], ["Zr", 0.5178, 0.255, 0.8775], ["O", 0.9872, 0.3397, 0.7417], ["O", 0.5011, 0.4569, 0.7957], ["Zr", 0.3069, 0.6971, 0.8105], ["O", 0.3498, 0.6812, 0.9645], ["O", 0.104, 0.7819, 0.9013], ["O", 0.3228, 0.0709, 0.7938]]}, "structure_after_r2scan": {"lattice_angstrom": [[9.228, 5.328, 0.0], [-9.228, 5.328, 0.0], [0.0, 0.0, 45.881]], "sites_fractional": [["Si", 0.9971, 0.4999, 0.5962], ["Si", 0.1658, 0.8332, 0.5966], ["Si", 0.9974, 0.9988, 0.5981], ["Si", 0.1628, 0.3343, 0.5984], ["Si", 0.3311, 0.6646, 0.5982], ["Si", 0.332, 0.1658, 0.5976], ["Si", 0.5001, 0.5008, 0.5965], ["Si", 0.6632, 0.8342, 0.5978], ["Si", 0.4983, 0.9993, 0.5963], ["Si", 0.6636, 0.3344, 0.5976], ["Si", 0.8352, 0.6686, 0.5973], ["Si", 0.8307, 0.1674, 0.5977], ["C", 0.1652, 0.6661, 0.5837], ["C", 0.3321, 0.9996, 0.5834], ["C", 0.1646, 0.167, 0.5852], ["C", 0.3314, 0.4985, 0.584], ["C", 0.4979, 0.8325, 0.5838], ["C", 0.4974, 0.3327, 0.5836], ["C", 0.6679, 0.6695, 0.5841], ["C", 0.8312, 0.0006, 0.5844], ["C", 0.6652, 0.1676, 0.584], ["C", 0.8311, 0.5005, 0.5836], ["C", 0.0001, 0.8346, 0.5835], ["C", 0.9968, 0.3329, 0.5837], ["Si", 0.1666, 0.6665, 0.5425], ["Si", 0.333, 0.9998, 0.5423], ["Si", 0.1663, 0.1668, 0.5431], ["Si", 0.3326, 0.4993, 0.5428], ["Si", 0.4997, 0.8329, 0.5426], ["Si", 0.4992, 0.3329, 0.5425], ["Si", 0.6672, 0.6676, 0.5426], ["Si", 0.8327, 0.0, 0.5428], ["Si", 0.6666, 0.167, 0.5426], ["Si", 0.8328, 0.5001, 0.5425], ["Si", 1.0, 0.8335, 0.5425], ["Si", 0.9993, 0.333, 0.5425], ["C", 0.1667, 0.5, 0.5288], ["C", 0.3333, 0.8333, 0.5288], ["C", 0.1667, 1.0, 0.5288], ["C", 0.3333, 0.3333, 0.5288], ["C", 0.5, 0.6667, 0.5288], ["C", 0.5, 0.1667, 0.5288], ["C", 0.6667, 0.5, 0.5288], ["C", 0.8333, 0.8333, 0.5288], ["C", 0.6667, 1.0, 0.5288], ["C", 0.8333, 0.3333, 0.5288], ["C", 0.0, 0.6667, 0.5288], ["C", 0.0, 0.1667, 0.5288], ["Si", 0.1667, 0.5, 0.4875], ["Si", 0.3333, 0.8333, 0.4875], ["Si", 0.1667, 1.0, 0.4875], ["Si", 0.3333, 0.3333, 0.4875], ["Si", 0.5, 0.6667, 0.4875], ["Si", 0.5, 0.1667, 0.4875], ["Si", 0.6667, 0.5, 0.4875], ["Si", 0.8333, 0.8333, 0.4875], ["Si", 0.6667, 1.0, 0.4875], ["Si", 0.8333, 0.3333, 0.4875], ["Si", 0.0, 0.6667, 0.4875], ["Si", 0.0, 0.1667, 0.4875], ["C", 0.1667, 0.6667, 0.4738], ["C", 0.3333, 0.0, 0.4738], ["C", 0.1667, 0.1667, 0.4738], ["C", 0.3333, 0.5, 0.4738], ["C", 0.5, 0.8333, 0.4738], ["C", 0.5, 0.3333, 0.4738], ["C", 0.6667, 0.6667, 0.4738], ["C", 0.8333, 0.0, 0.4738], ["C", 0.6667, 0.1667, 0.4738], ["C", 0.8333, 0.5, 0.4738], ["C", 0.0, 0.8333, 0.4738], ["C", 0.0, 0.3333, 0.4738], ["Si", 0.1667, 0.6667, 0.4326], ["Si", 0.3333, 0.0, 0.4326], ["Si", 0.1667, 0.1667, 0.4326], ["Si", 0.3333, 0.5, 0.4326], ["Si", 0.5, 0.8333, 0.4326], ["Si", 0.5, 0.3333, 0.4326], ["Si", 0.6667, 0.6667, 0.4326], ["Si", 0.8333, 0.0, 0.4326], ["Si", 0.6667, 0.1667, 0.4326], ["Si", 0.8333, 0.5, 0.4326], ["Si", 0.0, 0.8333, 0.4326], ["Si", 0.0, 0.3333, 0.4326], ["C", 1.0, 0.5, 0.4191], ["C", 0.1667, 0.8333, 0.4191], ["C", 0.0, 0.0, 0.4191], ["C", 0.1667, 0.3333, 0.4191], ["C", 0.3333, 0.6667, 0.4191], ["C", 0.3333, 0.1667, 0.4191], ["C", 0.5, 0.5, 0.4191], ["C", 0.6667, 0.8333, 0.4191], ["C", 0.5, 1.0, 0.4191], ["C", 0.6667, 0.3333, 0.4191], ["C", 0.8333, 0.6667, 0.4191], ["C", 0.8333, 0.1667, 0.4191], ["Si", 1.0, 0.5, 0.3778], ["Si", 0.1667, 0.8333, 0.3778], ["Si", 0.0, 0.0, 0.3778], ["Si", 0.1667, 0.3333, 0.3778], ["Si", 0.3333, 0.6667, 0.3778], ["Si", 0.3333, 0.1667, 0.3778], ["Si", 0.5, 0.5, 0.3778], ["Si", 0.6667, 0.8333, 0.3778], ["Si", 0.5, 1.0, 0.3778], ["Si", 0.6667, 0.3333, 0.3778], ["Si", 0.8333, 0.6667, 0.3778], ["Si", 0.8333, 0.1667, 0.3778], ["C", 0.1667, 0.6667, 0.364], ["C", 0.3333, 0.0, 0.364], ["C", 0.1667, 0.1667, 0.364], ["C", 0.3333, 0.5, 0.364], ["C", 0.5, 0.8333, 0.364], ["C", 0.5, 0.3333, 0.364], ["C", 0.6667, 0.6667, 0.364], ["C", 0.8333, 0.0, 0.364], ["C", 0.6667, 0.1667, 0.364], ["C", 0.8333, 0.5, 0.364], ["C", 0.0, 0.8333, 0.364], ["C", 0.0, 0.3333, 0.364], ["H", 0.1667, 0.6667, 0.3407], ["H", 0.3333, 0.0, 0.3407], ["H", 0.1667, 0.1667, 0.3407], ["H", 0.3333, 0.5, 0.3407], ["H", 0.5, 0.8333, 0.3407], ["H", 0.5, 0.3333, 0.3407], ["H", 0.6667, 0.6667, 0.3407], ["H", 0.8333, 0.0, 0.3407], ["H", 0.6667, 0.1667, 0.3407], ["H", 0.8333, 0.5, 0.3407], ["H", 0.0, 0.8333, 0.3407], ["H", 0.0, 0.3333, 0.3407], ["Si", 0.0013, 0.5007, 0.9995], ["Si", 0.1661, 0.8353, 0.9994], ["Si", 0.0003, 0.0042, 0.9994], ["Si", 0.1675, 0.3338, 0.9983], ["Si", 0.3367, 0.6692, 0.9998], ["Si", 0.3363, 0.17, 0.0001], ["Si", 0.5026, 0.5032, 0.9997], ["Si", 0.6703, 0.8374, 0.0009], ["Si", 0.5016, 0.0016, 0.9998], ["Si", 0.6686, 0.3333, 0.0011], ["Si", 0.8339, 0.666, 0.9995], ["Si", 0.8366, 0.169, 0.0013], ["C", 0.1681, 0.6692, 0.0125], ["C", 0.3334, 0.0005, 0.0129], ["C", 0.1689, 0.169, 0.0132], ["C", 0.3339, 0.5003, 0.0127], ["C", 0.5016, 0.8357, 0.0139], ["C", 0.5022, 0.3359, 0.0136], ["C", 0.6692, 0.6686, 0.0136], ["C", 0.8358, 0.0027, 0.0143], ["C", 0.6681, 0.167, 0.0141], ["C", 0.8354, 0.5007, 0.0137], ["C", 0.0002, 0.8352, 0.0125], ["C", 0.0033, 0.3364, 0.0133], ["Si", 0.1669, 0.6672, 0.0544], ["Si", 0.3329, 0.9995, 0.0546], ["Si", 0.167, 0.1673, 0.0544], ["Si", 0.3331, 0.4995, 0.0544], ["Si", 0.5002, 0.8338, 0.0548], ["Si", 0.5001, 0.3338, 0.0548], ["Si", 0.6672, 0.6668, 0.0547], ["Si", 0.8338, 0.0004, 0.0551], ["Si", 0.6669, 0.1664, 0.055], ["Si", 0.8337, 0.5, 0.0548], ["Si", 0.9999, 0.8337, 0.0544], ["Si", 0.0008, 0.3341, 0.0546], ["C", 0.1667, 0.5, 0.0685], ["C", 0.3333, 0.8333, 0.0685], ["C", 0.1667, 1.0, 0.0685], ["C", 0.3333, 0.3333, 0.0685], ["C", 0.5, 0.6667, 0.0685], ["C", 0.5, 0.1667, 0.0685], ["C", 0.6667, 0.5, 0.0685], ["C", 0.8333, 0.8333, 0.0685], ["C", 0.6667, 1.0, 0.0685], ["C", 0.8333, 0.3333, 0.0685], ["C", 0.0, 0.6667, 0.0685], ["C", 0.0, 0.1667, 0.0685], ["Si", 0.1667, 0.5, 0.1098], ["Si", 0.3333, 0.8333, 0.1098], ["Si", 0.1667, 1.0, 0.1098], ["Si", 0.3333, 0.3333, 0.1098], ["Si", 0.5, 0.6667, 0.1098], ["Si", 0.5, 0.1667, 0.1098], ["Si", 0.6667, 0.5, 0.1098], ["Si", 0.8333, 0.8333, 0.1098], ["Si", 0.6667, 1.0, 0.1098], ["Si", 0.8333, 0.3333, 0.1098], ["Si", 0.0, 0.6667, 0.1098], ["Si", 0.0, 0.1667, 0.1098], ["C", 0.1667, 0.6667, 0.1235], ["C", 0.3333, 0.0, 0.1235], ["C", 0.1667, 0.1667, 0.1235], ["C", 0.3333, 0.5, 0.1235], ["C", 0.5, 0.8333, 0.1235], ["C", 0.5, 0.3333, 0.1235], ["C", 0.6667, 0.6667, 0.1235], ["C", 0.8333, 0.0, 0.1235], ["C", 0.6667, 0.1667, 0.1235], ["C", 0.8333, 0.5, 0.1235], ["C", 0.0, 0.8333, 0.1235], ["C", 0.0, 0.3333, 0.1235], ["Si", 0.1667, 0.6667, 0.1646], ["Si", 0.3333, 0.0, 0.1646], ["Si", 0.1667, 0.1667, 0.1646], ["Si", 0.3333, 0.5, 0.1646], ["Si", 0.5, 0.8333, 0.1646], ["Si", 0.5, 0.3333, 0.1646], ["Si", 0.6667, 0.6667, 0.1646], ["Si", 0.8333, 0.0, 0.1646], ["Si", 0.6667, 0.1667, 0.1646], ["Si", 0.8333, 0.5, 0.1646], ["Si", 0.0, 0.8333, 0.1646], ["Si", 0.0, 0.3333, 0.1646], ["C", 1.0, 0.5, 0.1782], ["C", 0.1667, 0.8333, 0.1782], ["C", 0.0, 0.0, 0.1782], ["C", 0.1667, 0.3333, 0.1782], ["C", 0.3333, 0.6667, 0.1782], ["C", 0.3333, 0.1667, 0.1782], ["C", 0.5, 0.5, 0.1782], ["C", 0.6667, 0.8333, 0.1782], ["C", 0.5, 1.0, 0.1782], ["C", 0.6667, 0.3333, 0.1782], ["C", 0.8333, 0.6667, 0.1782], ["C", 0.8333, 0.1667, 0.1782], ["Si", 1.0, 0.5, 0.2195], ["Si", 0.1667, 0.8333, 0.2195], ["Si", 0.0, 0.0, 0.2195], ["Si", 0.1667, 0.3333, 0.2195], ["Si", 0.3333, 0.6667, 0.2195], ["Si", 0.3333, 0.1667, 0.2195], ["Si", 0.5, 0.5, 0.2195], ["Si", 0.6667, 0.8333, 0.2195], ["Si", 0.5, 1.0, 0.2195], ["Si", 0.6667, 0.3333, 0.2195], ["Si", 0.8333, 0.6667, 0.2195], ["Si", 0.8333, 0.1667, 0.2195], ["C", 0.1667, 0.6667, 0.2333], ["C", 0.3333, 0.0, 0.2333], ["C", 0.1667, 0.1667, 0.2333], ["C", 0.3333, 0.5, 0.2333], ["C", 0.5, 0.8333, 0.2333], ["C", 0.5, 0.3333, 0.2333], ["C", 0.6667, 0.6667, 0.2333], ["C", 0.8333, 0.0, 0.2333], ["C", 0.6667, 0.1667, 0.2333], ["C", 0.8333, 0.5, 0.2333], ["C", 0.0, 0.8333, 0.2333], ["C", 0.0, 0.3333, 0.2333], ["H", 0.1667, 0.6667, 0.2566], ["H", 0.3333, 0.0, 0.2566], ["H", 0.1667, 0.1667, 0.2566], ["H", 0.3333, 0.5, 0.2566], ["H", 0.5, 0.8333, 0.2566], ["H", 0.5, 0.3333, 0.2566], ["H", 0.6667, 0.6667, 0.2566], ["H", 0.8333, 0.0, 0.2566], ["H", 0.6667, 0.1667, 0.2566], ["H", 0.8333, 0.5, 0.2566], ["H", 0.0, 0.8333, 0.2566], ["H", 0.0, 0.3333, 0.2566], ["O", 0.3803, 0.0138, 0.8999], ["O", 0.8797, 0.6522, 0.8489], ["O", 0.0646, 0.2428, 0.6914], ["O", 0.5848, 0.9247, 0.9149], ["O", 0.4591, 0.3356, 0.9065], ["Zr", 0.4784, 0.0173, 0.7688], ["O", 0.4978, 0.9998, 0.6324], ["O", 0.9922, 0.4997, 0.6325], ["O", 0.1635, 0.2191, 0.8132], ["O", 0.871, 0.1372, 0.845], ["O", 0.2681, 0.305, 0.7493], ["O", 0.6614, 0.8385, 0.6347], ["Zr", 0.0803, 0.3074, 0.8484], ["Zr", 0.1138, 0.8999, 0.7223], ["O", 0.6166, 0.1024, 0.8633], ["Er", 0.4492, 0.6202, 0.6656], ["Zr", 0.6213, 0.4429, 0.9348], ["O", 0.5146, 0.5106, 0.632], ["O", 0.3553, 0.2278, 0.854], ["O", 0.6743, 0.6899, 0.7465], ["Zr", 0.7842, 0.602, 0.72], ["O", 0.5053, 0.0119, 0.964], ["O", 0.1111, 0.6353, 0.8087], ["Zr", 0.2615, 0.0219, 0.9337], ["O", 0.5934, 0.6173, 0.9118], ["Zr", 0.0037, 0.3446, 0.6624], ["Zr", 0.0555, 0.6351, 0.8545], ["O", 0.5618, 0.8271, 0.8598], ["O", 0.5385, 0.1312, 0.6814], ["Zr", 0.5128, 0.7205, 0.9379], ["O", 0.6685, 0.0662, 0.7359], ["O", 0.8067, 0.4392, 0.7396], ["O", 0.6702, 0.8405, 0.9655], ["O", 0.6294, 0.3301, 0.8408], ["O", 0.514, 0.5127, 0.9638], ["Zr", 0.3609, 0.2307, 0.8121], ["O", 0.6569, 0.274, 0.9124], ["O", 0.3889, 0.3915, 0.6787], ["O", 0.4964, 0.177, 0.7467], ["O", 0.8258, 0.1706, 0.6343], ["O", 0.9804, 0.9821, 0.6337], ["O", 0.1676, 0.8339, 0.6329], ["Zr", 0.0742, 0.2498, 0.7757], ["Er", 0.4265, 0.5305, 0.7565], ["O", 0.8487, 0.6769, 0.6337], ["O", 0.4915, 0.7711, 0.7835], ["Er", 0.3915, 0.4766, 0.8817], ["O", 0.1923, 0.822, 0.687], ["O", 0.7823, 0.9654, 0.687], ["O", 0.2803, 0.7694, 0.8478], ["O", 0.6579, 0.3405, 0.633], ["O", 0.1561, 0.8357, 0.9615], ["O", 0.0502, 0.046, 0.7274], ["Zr", 0.0167, 0.6591, 0.6625], ["O", 0.5954, 0.5594, 0.8549], ["Zr", 0.034, 0.1696, 0.9333], ["Zr", 0.7116, 0.8422, 0.777], ["Zr", 0.3374, 0.0093, 0.6605], ["O", 0.3672, 0.5891, 0.7155], ["Zr", 0.6963, 0.5335, 0.8182], ["O", 0.0001, 0.0165, 0.9639], ["O", 0.7557, 0.743, 0.8056], ["O", 0.3632, 0.655, 0.9026], ["O", 0.8246, 0.514, 0.6811], ["O", 0.1116, 0.5508, 0.6842], ["O", 0.2801, 0.5005, 0.8407], ["O", 0.6682, 0.3267, 0.9653], ["O", 0.0048, 0.5108, 0.9632], ["Zr", 0.7637, 0.2486, 0.826], ["Zr", 0.6612, 0.2541, 0.7193], ["O", 0.6455, 0.1019, 0.7976], ["Zr", 0.6802, 0.133, 0.9374], ["Zr", 0.2988, 0.7281, 0.7087], ["Zr", 0.6026, 0.4367, 0.6643], ["O", 0.8831, 0.042, 0.7673], ["O", 0.4663, 0.841, 0.6826], ["Zr", 0.7626, 0.6842, 0.8814], ["O", 0.1561, 0.322, 0.9624], ["O", 0.6643, 0.6474, 0.68], ["Zr", 0.9963, 0.6499, 0.9371], ["O", 0.9739, 0.4246, 0.8564], ["O", 0.8423, 0.1728, 0.9654], ["O", 0.3005, 0.8568, 0.7414], ["O", 0.3441, 0.1704, 0.9642], ["O", 0.9839, 0.7143, 0.7435], ["O", 0.8089, 0.4428, 0.8012], ["O", 0.8119, 0.2237, 0.6896], ["Zr", 0.7427, 1.0, 0.8761], ["O", 0.8129, 0.5684, 0.9107], ["O", 0.1368, 0.0731, 0.9148], ["Zr", 0.2453, 0.2512, 0.706], ["Zr", 0.8792, 0.1134, 0.7221], ["O", 0.3327, 0.6589, 0.6331], ["Zr", 0.6545, 0.0366, 0.6651], ["Zr", 0.4097, 0.8401, 0.8826], ["O", 0.2317, 0.5058, 0.7782], ["Zr", 0.8293, 0.8402, 0.6608], ["O", 0.2695, 0.0828, 0.6953], ["O", 0.8504, 0.1404, 0.9112], ["O", 0.9739, 0.3197, 0.8027], ["O", 0.3344, 0.1517, 0.6334], ["O", 0.8465, 0.8909, 0.8839], ["O", 0.946, 0.793, 0.6912], ["Er", 0.9824, 0.4953, 0.7712], ["O", 0.1507, 0.3113, 0.8878], ["O", 0.5924, 0.4046, 0.7098], ["O", 0.1417, 0.3375, 0.6338], ["O", 0.8369, 0.6526, 0.9635], ["Zr", 0.5149, 0.214, 0.8774], ["O", 0.9836, 0.3082, 0.7433], ["O", 0.5014, 0.4331, 0.7952], ["Zr", 0.3069, 0.6537, 0.812], ["O", 0.3486, 0.6743, 0.9644], ["O", 0.1043, 0.716, 0.8979], ["O", 0.3548, 0.0548, 0.797]]}, "definitions": "The barrier for holes is the channel's valence edge less the insulator's, and that for electrons is the insulator's conduction edge less the channel's. By our own rule, the glass's valence edge passes over one filled level for every 20 anions, which in oxides usually puts it 0.2 to 0.7 eV under the highest, and with nitrogen can put it further. Its conduction edge passes over up to as many empty levels that are spread over fewer than ten atoms.", "run_times": ["r²SCAN and HSE06 on the channel's crystal in our DFT code (8 atoms): 8 s on 16 vCPUs (Intel Xeon).", "melt, quench and vibrations of the glass with PET-MAD, 6 runs (103 atoms): 2,285 to 2,476 s each on 4 vCPUs (AMD EPYC).", "r²SCAN relaxation of the glass in our DFT code, 6 runs (103 atoms): 302 to 1,000 s each on 16 vCPUs (AMD EPYC, Intel Xeon).", "levels of the glass in our DFT code, once with HSE06 and twice with dielectric-dependent PBE0, 6 runs (103 atoms): 288 to 442 s each on 16 vCPUs (AMD EPYC, Intel Xeon).", "melt and quench of the insulator on the channel with PET-MAD, 10 runs (283 atoms): 792 to 1,653 s each on 16 vCPUs (AMD EPYC, Intel Xeon).", "r²SCAN relaxation of the stack in our DFT code, 10 runs (379 atoms): 238 to 551 s each on 16 vCPUs (AMD EPYC)."]}